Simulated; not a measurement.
{"formula": "CsCaYCl6", "space_group": "P312", "property": "Bader charges", "method": {"name": "r²SCAN+rVV10, with Bader's analysis of the density", "program": "our DFT code", "known_error": "In our tests on over 100 crystals, our DFT code's and VASP's mean charges of an element differed by 0.01 e in the median, and by about 0.3 e at most, in perchlorates, where our DFT code's match a calculation with all the electrons."}, "notes": ["A Bader charge is not an oxidation state: in a salt it's usually smaller, and in an alloy it also counts how the atoms share the space.", "Our own script averages the atoms' charges, and gives any maximum of the density on a bond between two like atoms of a non-metal or metalloid to those atoms.", "The remaining notes are on the crystal's structure and ground state.", "The gap of a halide in r²SCAN+rVV10 is typically 25 to 35% too narrow, by our tests."], "values": {"mean_charges_e": {"Cs": 0.9, "Ca": 1.6, "Y": 2.19, "Cl": -0.78}, "mean_basin_volumes_Å3": {"Cs": 39.8, "Ca": 13.1, "Y": 14.0, "Cl": 36.4}}, "structure": {"cell": {"a": 7.054, "c": 7.351}, "sites": [["Cs", "1a", 0, 0, 0], ["Ca", "1d", "1/3", "2/3", 0.5], ["Y", "1f", "2/3", "1/3", 0.5], ["Cl", "6l", 0.3849, 0.0089, 0.7083]], "relaxed_in": "r²SCAN+rVV10", "starting_structure": "a calculated one from the Alexandria database"}, "ground_state": {"method": "r²SCAN+rVV10", "program": "our DFT code", "energy_above_hull_meV_per_atom": 38, "magnetic_order": "none"}, "notes_on_the_results": {"notes": ["The basins leave out 10% of the cell, where the density is under 0.001 electrons per bohr³."]}, "run_times": {"this_property": ["Our DFT code, r²SCAN+rVV10 single point with Bader charges (9 atoms, 150 k-points): 35 s on 4 vCPUs (Intel Xeon)."]}}